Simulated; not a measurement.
{"material": "amorphous Ni₇₈B₂₂", "nominal_atomic_percent": {"B": 22.0, "Ni": 78.0}, "how_its_cells_were_made": "The learned potential PET-MAD-S 1.6 cooled 6 melts of about 100 atoms (starting temperature 2400 to 2600 K) at 66 to 72 K/ps, with its pressure corrected to DFT's, to 45% of their starting temperature, and then to 300 K in a few ps. VASP, in r²SCAN at one k-point, with collinear spin from a ferromagnetic start, then relaxed each glass's atoms and volume at 0 K. So fast a quench leaves more disorder than a real glass has, and the composition may really crystallise or unmix.", "cell": "Number 3 of 6. One cell's values scatter about the glass's.", "atoms_in_the_cell": {"B": 22, "Ni": 78}, "structure": {"method": "A learned potential's quench, relaxed in r²SCAN by VASP.", "cubic_cell_side_angstrom": 9.836, "positions_angstrom": {"B": [[6.3, 4.23, 4.28], [5.64, 6.27, 1.05], [3.5, 9.13, 9.36], [6.27, 4.36, 7.63], [8.2, 1.72, 9.57], [0.66, 2.72, 6.76], [3.23, 6.96, 7.0], [1.42, 2.17, 9.6], [4.94, 0.29, 5.75], [1.49, 9.79, 4.43], [4.55, 8.92, 2.53], [1.04, 9.19, 7.54], [1.55, 6.74, 4.11], [4.78, 3.19, 0.6], [3.29, 4.04, 7.57], [9.47, 4.71, 1.43], [7.83, 8.58, 4.95], [6.69, 1.12, 3.46], [2.52, 5.94, 0.25], [6.37, 9.08, 8.47], [8.47, 7.33, 9.68], [3.38, 3.09, 4.47]], "Ni": [[6.27, 2.47, 6.55], [3.04, 9.64, 7.25], [1.88, 4.42, 3.7], [4.75, 4.36, 6.18], [4.14, 8.15, 5.57], [5.31, 2.36, 4.33], [9.75, 2.85, 2.55], [3.82, 1.95, 6.13], [3.8, 1.51, 0.01], [6.31, 8.66, 6.42], [6.35, 8.01, 1.9], [6.1, 3.32, 2.19], [1.52, 4.44, 1.42], [8.37, 4.73, 3.28], [4.21, 4.98, 1.34], [8.08, 3.56, 0.8], [0.84, 9.82, 2.54], [2.25, 7.65, 8.61], [6.16, 4.65, 9.72], [8.13, 5.64, 8.45], [1.86, 1.92, 1.56], [7.8, 3.23, 8.26], [7.87, 7.08, 3.56], [3.69, 2.8, 2.43], [2.51, 8.35, 3.51], [4.37, 4.66, 3.8], [6.15, 6.28, 7.27], [0.24, 6.26, 2.64], [4.54, 7.12, 3.3], [6.26, 5.61, 2.74], [3.98, 7.4, 0.74], [0.02, 8.24, 4.21], [3.11, 9.68, 1.54], [0.01, 8.69, 9.17], [9.46, 1.01, 4.33], [1.87, 5.37, 7.91], [4.14, 5.7, 8.57], [1.7, 8.11, 5.91], [6.4, 7.23, 9.45], [7.53, 0.76, 7.88], [8.67, 2.19, 6.31], [9.83, 1.36, 8.2], [1.28, 0.9, 6.15], [5.81, 9.08, 4.06], [7.47, 4.51, 5.93], [9.67, 4.48, 7.03], [2.59, 6.25, 2.42], [2.28, 2.28, 7.86], [7.96, 8.07, 7.95], [2.9, 3.76, 9.6], [2.16, 3.79, 5.97], [1.79, 1.99, 4.0], [4.84, 3.13, 8.31], [0.37, 6.13, 0.01], [0.18, 7.0, 7.37], [9.71, 1.0, 0.71], [3.65, 0.48, 4.13], [3.0, 6.04, 5.27], [7.93, 6.0, 1.15], [1.83, 0.24, 9.31], [8.12, 6.9, 5.92], [7.67, 2.72, 4.16], [9.1, 8.12, 1.6], [0.01, 3.47, 4.83], [5.26, 9.42, 0.24], [7.99, 9.44, 3.12], [5.93, 6.25, 4.97], [7.68, 9.51, 0.23], [9.17, 9.33, 6.37], [6.24, 1.86, 0.02], [5.14, 0.67, 7.79], [0.22, 3.68, 9.29], [5.27, 0.95, 2.16], [7.78, 1.55, 1.9], [4.62, 8.04, 8.06], [0.22, 5.81, 5.11], [7.19, 0.67, 5.31], [1.58, 7.94, 1.09]]}}, "density": {"method": "The volume that VASP's r²SCAN gave after the learned potential's quench.", "known_error": "Against 31 measured amorphous metals it was 3% high on average, and its root-mean-square error in a change was 9%.", "g_per_cm3": 8.4}}